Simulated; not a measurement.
{"material": "monolayer MoSSe (Se side down) on PdTe₂", "family": "contacts to monolayer semiconductors", "design": {"channel": "Se-down-MoSSe", "contact": "PdTe2", "face": null}, "system": "monolayer MoSSe (Se side down) on PdTe₂", "channel": "MoSSe (Se side down)", "contact": "PdTe₂", "contact_structure": "1T", "contact_face": "(0001)", "method": "One unstrained sheet on a slab of the contact, relaxed in r²SCAN+rVV10 by our DFT code, with 0.1 eV of Gaussian smearing, from a structure that the learned potential PET-MAD had chosen and relaxed. The free sheet's HSE06 band edges, with spin–orbit shifts from r²SCAN in VASP, are placed by the electrostatic potential at the sheet's innermost atoms. The values are the cells' weighted mean.", "check_against_measurements": {"summary": "Against published spectra of 18 monolayers on clean conductors (such as those of Bruix et al.), hole barriers were 0.20 eV off (root mean square, and 0.64 at worst), and the change from one channel to another 0.13 eV off, while three monolayer transistors' electron barriers (Xing et al. and Liu et al.) were 0.16 to 0.63 eV under the calculated ones. The change from one contact to another is much less sure: in those spectra it was 0.23 eV off, no better than predicting no change (0.20), and in devices, mostly of thicker flakes that were calculated as one sheet, it was 0.34 eV off against 0.42, a gain that rests on one laboratory's series, with only 5 of 14 large calculated changes measured at half their size or more. One more measured contact gave no result, as its relaxation didn't settle. A later comparison, with one spectrum each of MoSSe, WSSe, PtTe₂, phosphorene, arsenene and PbI₂ (such as that of Sakano et al.), was worse: their hole barriers were 0.38 eV off (0.73 for phosphorene), and a change of channel 0.41 eV, against 0.73 for predicting none. Beyond those, only the dichalcogenides of Mo and W, PtSe₂, InSe and GaSe were compared. The other properties, the metallic compounds and most of the other contacts weren't.", "properties": {"electron barrier": {"bar": "missed, with an error of 0.23 eV in a change of contact in spectra, against 0.20 for predicting no change, though it met the bar in devices and, over all the spectra, for a change of channel", "least_change_taken_as_resolved": "0.45 eV"}, "hole barrier": {"bar": "missed, with an error of 0.23 eV in a change of contact in spectra, against 0.20 for predicting no change, though it met the bar in devices and, over all the spectra, for a change of channel", "least_change_taken_as_resolved": "0.45 eV"}}, "failed": {"a barrier's change between two contacts, against spectra": "an error in a change of 0.23 eV, against a bar of 0.40 and 0.20 for predicting no change, though it beat that against devices"}}, "limits": "This is an ideal, clean and static contact to an undoped sheet, unlike a metal that is evaporated straight onto one. The free sheet's edges are moved rigidly, which leaves out the contact's screening of the gap and the mixing of their states. Barriers read from transistors can be far lower. Only pure Fe, Co and Ni have spin, and no charge density wave is looked for, though a contact's free top layer can relax into one. The sheet can shift one thin slab's work function by up to about 0.3 eV.", "notes": ["its edges are moved with the potential at its middle, so once carriers enter a band that lies on one side, the barriers can be off by about 0.3 eV"], "definitions": "The electron barrier is the sheet's conduction edge less the Fermi level, and the hole barrier the Fermi level less its valence edge. The spacing is between the two facing planes of atoms. The work of separation parts the two without letting either relax.", "free_sheet": {"structure": "Janus 2H", "lattice_A": [3.237, 3.237], "ionisation_energy_eV": 5.588, "electron_affinity_eV": 3.641}, "values": {"electron_barrier_eV": 1.077, "hole_barrier_eV": 0.87, "work_function_of_slab_underside_eV": 4.8, "vacuum_level_change_on_adding_sheet_eV": 0.66, "rigid_work_of_separation_J_per_m2": 0.29, "spacing_between_outer_planes_A": 3.489}, "cells": [{"contact_thickness": "2 layers", "contact_strains": [-0.001, -0.001], "area_A2": 226.81, "weight": 1, "values": {"electron_barrier_eV": 1.077, "hole_barrier_eV": 0.87, "work_function_of_slab_underside_eV": 4.8, "vacuum_level_change_on_adding_sheet_eV": 0.66, "rigid_work_of_separation_J_per_m2": 0.29, "spacing_between_outer_planes_A": 3.489}, "largest_force_eV_per_A": 0.017, "structure_from_learned_potential": {"cell_A": [[16.183, 0.0, 0.0], [-8.092, 14.015, 0.0], [0.0, 0.0, 28.988]], "symbols": ["Mo", "S", "Se", "Mo", "S", "Se", "Mo", "S", "Se", "Mo", "S", "Se", "Mo", "S", "Se", "Mo", "S", "Se", "Mo", "S", "Se", "Mo", "S", "Se", "Mo", "S", "Se", "Mo", "S", "Se", "Mo", "S", "Se", "Mo", "S", "Se", "Mo", "S", "Se", "Mo", "S", "Se", "Mo", "S", "Se", "Mo", "S", "Se", "Mo", "S", "Se", "Mo", "S", "Se", "Mo", "S", "Se", "Mo", "S", "Se", "Mo", "S", "Se", "Mo", "S", "Se", "Mo", "S", "Se", "Mo", "S", "Se", "Mo", "S", "Se", "Te", "Te", "Te", "Te", "Te", "Te", "Te", "Te", "Te", "Te", "Te", "Te", "Te", "Te", "Te", "Te", "Pd", "Pd", "Pd", "Pd", "Pd", "Pd", "Pd", "Pd", "Pd", "Pd", "Pd", "Pd", "Pd", "Pd", "Pd", "Pd", "Te", "Te", "Te", "Te", "Te", "Te", "Te", "Te", "Te", "Te", "Te", "Te", "Te", "Te", "Te", "Te", "Te", "Te", "Te", "Te", "Te", "Te", "Te", "Te", "Te", "Te", "Te", "Te", "Te", "Te", "Te", "Te", "Pd", "Pd", "Pd", "Pd", "Pd", "Pd", "Pd", "Pd", "Pd", "Pd", "Pd", "Pd", "Pd", "Pd", "Pd", "Pd", "Te", "Te", "Te", "Te", "Te", "Te", "Te", "Te", "Te", "Te", "Te", "Te", "Te", "Te", "Te", "Te"], "positions_A": [[8.0, 5.466, 20.432], [8.004, 7.321, 21.988], [7.996, 7.351, 18.779], [6.383, 8.268, 20.467], [6.371, 10.152, 21.98], [6.398, 10.118, 18.772], [4.766, 11.07, 20.419], [4.754, 12.963, 21.914], [4.779, 12.91, 18.702], [3.147, 13.873, 20.355], [3.153, 15.744, 21.88], [3.14, 15.743, 18.668], [1.526, 16.678, 20.362], [1.542, 18.524, 21.926], [1.508, 18.575, 18.714], [11.236, 5.465, 20.388], [11.264, 7.321, 21.94], [11.202, 7.349, 18.73], [9.618, 8.268, 20.454], [9.635, 10.15, 21.97], [9.598, 10.12, 18.761], [8.0, 11.07, 20.447], [8.001, 12.971, 21.93], [8.0, 12.9, 18.719], [6.382, 13.873, 20.376], [6.385, 15.761, 21.875], [6.38, 15.721, 18.658], [4.765, 16.678, 20.34], [4.783, 18.537, 21.881], [4.74, 18.559, 18.664], [14.473, 5.465, 20.333], [14.485, 7.322, 21.881], [14.459, 7.347, 18.666], [12.854, 8.268, 20.38], [12.876, 10.139, 21.907], [12.828, 10.132, 18.694], [11.236, 11.07, 20.403], [11.246, 12.958, 21.904], [11.223, 12.916, 18.691], [9.618, 13.873, 20.372], [9.611, 15.758, 21.876], [9.626, 15.725, 18.66], [8.0, 16.677, 20.329], [7.995, 18.542, 21.861], [8.006, 18.552, 18.643], [17.711, 5.465, 20.344], [17.689, 7.322, 21.892], [17.739, 7.347, 18.677], [16.092, 8.266, 20.347], [16.087, 10.134, 21.879], [16.099, 10.137, 18.665], [14.472, 11.07, 20.348], [14.477, 12.943, 21.871], [14.467, 12.936, 18.655], [12.854, 13.873, 20.348], [12.847, 15.739, 21.882], [12.863, 15.75, 18.669], [11.236, 16.678, 20.347], [11.213, 18.534, 21.894], [11.266, 18.564, 18.678], [20.947, 5.465, 20.405], [20.921, 7.321, 21.958], [20.981, 7.349, 18.749], [19.33, 8.267, 20.4], [19.304, 10.142, 21.924], [19.362, 10.129, 18.712], [17.712, 11.07, 20.358], [17.702, 12.946, 21.877], [17.723, 12.932, 18.661], [16.092, 13.874, 20.336], [16.092, 15.73, 21.883], [16.092, 15.761, 18.666], [14.474, 16.678, 20.366], [14.463, 18.522, 21.933], [14.487, 18.578, 18.722], [12.129, 0.004, 15.093], [10.121, 3.482, 15.092], [8.092, -0.009, 15.074], [8.1, 6.988, 15.085], [6.072, 3.478, 15.088], [4.063, -0.001, 15.089], [6.06, 10.523, 15.087], [4.031, 6.995, 15.097], [2.022, 3.496, 15.103], [0.006, 0.011, 15.098], [2.01, 10.518, 15.085], [0.0, 7.001, 15.104], [-2.017, 3.499, 15.106], [-2.007, 10.516, 15.085], [-4.024, 6.998, 15.097], [-6.046, 10.52, 15.088], [10.118, 1.162, 13.704], [8.098, 4.66, 13.717], [6.074, 1.161, 13.7], [6.07, 8.17, 13.73], [4.048, 4.663, 13.725], [2.029, 1.165, 13.723], [4.045, 11.679, 13.714], [2.023, 8.17, 13.723], [0.004, 4.666, 13.729], [14.164, 1.166, 13.726], [0.004, 11.675, 13.696], [-2.014, 8.17, 13.721], [12.145, 4.664, 13.727], [-4.035, 11.678, 13.71], [10.124, 8.171, 13.726], [8.097, 11.679, 13.725], [2.029, 12.844, 12.346], [8.097, 2.334, 12.35], [-2.019, 12.843, 12.342], [6.073, 5.838, 12.372], [4.047, 2.335, 12.36], [-6.065, 12.845, 12.365], [4.051, 9.338, 12.37], [2.028, 5.835, 12.372], [0.004, 2.332, 12.372], [6.075, 12.845, 12.368], [0.006, 9.335, 12.356], [-2.018, 5.835, 12.371], [12.146, 2.334, 12.364], [-4.04, 9.338, 12.365], [10.121, 5.837, 12.371], [8.096, 9.339, 12.377], [12.138, 0.0, 9.732], [10.115, 3.504, 9.732], [8.092, 0.0, 9.732], [8.092, 7.008, 9.732], [6.069, 3.504, 9.732], [4.046, 0.0, 9.732], [6.069, 10.511, 9.732], [4.046, 7.008, 9.732], [2.023, 3.504, 9.732], [0.0, 0.0, 9.732], [2.023, 10.511, 9.732], [0.0, 7.008, 9.732], [-2.023, 3.504, 9.732], [-2.023, 10.511, 9.732], [-4.046, 7.008, 9.732], [-6.069, 10.511, 9.732], [10.115, 1.168, 8.381], [8.092, 4.672, 8.381], [6.069, 1.168, 8.381], [6.069, 8.176, 8.381], [4.046, 4.672, 8.381], [2.023, 1.168, 8.381], [4.046, 11.679, 8.381], [2.023, 8.176, 8.381], [0.0, 4.672, 8.381], [14.16, 1.168, 8.381], [0.0, 11.679, 8.381], [-2.023, 8.176, 8.381], [12.138, 4.672, 8.381], [-4.046, 11.679, 8.381], [10.115, 8.176, 8.381], [8.092, 11.679, 8.381], [2.023, 12.847, 7.0], [8.092, 2.336, 7.0], [-2.023, 12.847, 7.0], [6.069, 5.84, 7.0], [4.046, 2.336, 7.0], [-6.069, 12.847, 7.0], [4.046, 9.343, 7.0], [2.023, 5.84, 7.0], [0.0, 2.336, 7.0], [6.069, 12.847, 7.0], [0.0, 9.343, 7.0], [-2.023, 5.84, 7.0], [12.138, 2.336, 7.0], [-4.046, 9.343, 7.0], [10.115, 5.84, 7.0], [8.092, 9.343, 7.0]]}, "structure_after_dft": {"cell_A": [[16.183, 0.0, 0.0], [-8.092, 14.015, 0.0], [0.0, 0.0, 28.988]], "symbols": ["Mo", "S", "Se", "Mo", "S", "Se", "Mo", "S", "Se", "Mo", "S", "Se", "Mo", "S", "Se", "Mo", "S", "Se", "Mo", "S", "Se", "Mo", "S", "Se", "Mo", "S", "Se", "Mo", "S", "Se", "Mo", "S", "Se", "Mo", "S", "Se", "Mo", "S", "Se", "Mo", "S", "Se", "Mo", "S", "Se", "Mo", "S", "Se", "Mo", "S", "Se", "Mo", "S", "Se", "Mo", "S", "Se", "Mo", "S", "Se", "Mo", "S", "Se", "Mo", "S", "Se", "Mo", "S", "Se", "Mo", "S", "Se", "Mo", "S", "Se", "Te", "Te", "Te", "Te", "Te", "Te", "Te", "Te", "Te", "Te", "Te", "Te", "Te", "Te", "Te", "Te", "Pd", "Pd", "Pd", "Pd", "Pd", "Pd", "Pd", "Pd", "Pd", "Pd", "Pd", "Pd", "Pd", "Pd", "Pd", "Pd", "Te", "Te", "Te", "Te", "Te", "Te", "Te", "Te", "Te", "Te", "Te", "Te", "Te", "Te", "Te", "Te", "Te", "Te", "Te", "Te", "Te", "Te", "Te", "Te", "Te", "Te", "Te", "Te", "Te", "Te", "Te", "Te", "Pd", "Pd", "Pd", "Pd", "Pd", "Pd", "Pd", "Pd", "Pd", "Pd", "Pd", "Pd", "Pd", "Pd", "Pd", "Pd", "Te", "Te", "Te", "Te", "Te", "Te", "Te", "Te", "Te", "Te", "Te", "Te", "Te", "Te", "Te", "Te"], "positions_A": [[8.003, 5.467, 20.341], [8.008, 7.318, 21.899], [7.996, 7.357, 18.694], [6.383, 8.27, 20.387], [6.369, 10.158, 21.889], [6.403, 10.115, 18.683], [4.766, 11.074, 20.324], [4.752, 12.97, 21.804], [4.784, 12.907, 18.59], [3.149, 13.876, 20.244], [3.154, 15.744, 21.763], [3.142, 15.747, 18.545], [1.53, 16.68, 20.254], [1.548, 18.518, 21.82], [1.508, 18.585, 18.608], [11.24, 5.467, 20.292], [11.275, 7.321, 21.842], [11.196, 7.354, 18.631], [9.622, 8.27, 20.373], [9.644, 10.157, 21.877], [9.593, 10.117, 18.67], [8.003, 11.074, 20.363], [8.005, 12.982, 21.827], [8.0, 12.894, 18.616], [6.384, 13.877, 20.275], [6.387, 15.765, 21.764], [6.382, 15.72, 18.544], [4.767, 16.679, 20.233], [4.789, 18.535, 21.771], [4.738, 18.564, 18.554], [14.477, 5.467, 20.229], [14.492, 7.324, 21.769], [14.456, 7.349, 18.551], [12.857, 8.269, 20.281], [12.886, 10.145, 21.796], [12.822, 10.13, 18.582], [11.239, 11.073, 20.306], [11.255, 12.965, 21.792], [11.22, 12.913, 18.578], [9.621, 13.877, 20.27], [9.617, 15.762, 21.763], [9.625, 15.725, 18.544], [8.002, 16.68, 20.223], [7.999, 18.543, 21.749], [8.007, 18.553, 18.528], [17.712, 5.467, 20.239], [17.688, 7.324, 21.781], [17.743, 7.349, 18.564], [16.094, 8.269, 20.238], [16.09, 10.139, 21.759], [16.1, 10.136, 18.54], [14.476, 11.073, 20.236], [14.483, 12.946, 21.748], [14.466, 12.937, 18.529], [12.857, 13.877, 20.236], [12.852, 15.739, 21.763], [12.863, 15.754, 18.544], [11.239, 16.679, 20.238], [11.214, 18.532, 21.782], [11.27, 18.568, 18.566], [20.949, 5.467, 20.308], [20.916, 7.32, 21.86], [20.989, 7.355, 18.651], [19.331, 8.269, 20.302], [19.3, 10.147, 21.814], [19.37, 10.127, 18.602], [17.713, 11.072, 20.246], [17.702, 12.949, 21.754], [17.727, 12.933, 18.536], [16.094, 13.876, 20.219], [16.095, 15.727, 21.762], [16.093, 15.767, 18.544], [14.475, 16.68, 20.256], [14.464, 18.516, 21.827], [14.491, 18.588, 18.615], [12.122, 0.01, 15.094], [10.118, 3.482, 15.094], [8.089, -0.004, 15.087], [8.095, 6.99, 15.084], [6.065, 3.479, 15.092], [4.059, 0.005, 15.093], [6.053, 10.529, 15.085], [4.023, 6.999, 15.095], [2.016, 3.499, 15.11], [0.001, 0.02, 15.101], [2.002, 10.523, 15.09], [-0.004, 7.008, 15.107], [-2.02, 3.502, 15.113], [-2.01, 10.522, 15.091], [-4.026, 7.001, 15.099], [-6.049, 10.528, 15.086], [10.111, 1.165, 13.706], [8.092, 4.66, 13.72], [6.069, 1.164, 13.705], [6.062, 8.174, 13.73], [4.04, 4.665, 13.726], [2.024, 1.172, 13.723], [4.036, 11.686, 13.715], [2.014, 8.176, 13.722], [-0.002, 4.671, 13.73], [14.158, 1.173, 13.725], [-0.002, 11.682, 13.702], [-2.018, 8.177, 13.721], [12.142, 4.667, 13.727], [-4.038, 11.685, 13.712], [10.122, 8.174, 13.728], [8.092, 11.689, 13.724], [2.02, 12.848, 12.36], [8.09, 2.333, 12.363], [-2.022, 12.848, 12.357], [6.065, 5.836, 12.387], [4.044, 2.336, 12.375], [-6.067, 12.852, 12.379], [4.041, 9.344, 12.383], [2.019, 5.838, 12.387], [-0.001, 2.338, 12.387], [6.066, 12.852, 12.382], [-0.002, 9.344, 12.37], [-2.022, 5.839, 12.387], [12.138, 2.337, 12.377], [-4.042, 9.344, 12.379], [10.117, 5.837, 12.387], [8.092, 9.344, 12.392], [12.138, 0.0, 9.89], [10.115, 3.504, 9.89], [8.092, 0.0, 9.89], [8.092, 7.008, 9.89], [6.069, 3.504, 9.89], [4.046, 0.0, 9.89], [6.069, 10.511, 9.89], [4.046, 7.008, 9.89], [2.023, 3.504, 9.89], [0.0, 0.0, 9.89], [2.023, 10.511, 9.89], [0.0, 7.008, 9.89], [-2.023, 3.504, 9.89], [-2.023, 10.511, 9.89], [-4.046, 7.008, 9.89], [-6.069, 10.511, 9.89], [10.115, 1.168, 8.549], [8.092, 4.672, 8.549], [6.069, 1.168, 8.549], [6.069, 8.176, 8.549], [4.046, 4.672, 8.549], [2.023, 1.168, 8.549], [4.046, 11.679, 8.549], [2.023, 8.176, 8.549], [0.0, 4.672, 8.549], [14.16, 1.168, 8.549], [0.0, 11.679, 8.549], [-2.023, 8.176, 8.549], [12.138, 4.672, 8.549], [-4.046, 11.679, 8.549], [10.115, 8.176, 8.549], [8.092, 11.679, 8.549], [2.023, 12.847, 7.17], [8.092, 2.336, 7.17], [-2.023, 12.847, 7.17], [6.069, 5.84, 7.17], [4.046, 2.336, 7.17], [-6.069, 12.847, 7.17], [4.046, 9.343, 7.17], [2.023, 5.84, 7.17], [0.0, 2.336, 7.17], [6.069, 12.847, 7.17], [0.0, 9.343, 7.17], [-2.023, 5.84, 7.17], [12.138, 2.336, 7.17], [-4.046, 9.343, 7.17], [10.115, 5.84, 7.17], [8.092, 9.343, 7.17]]}}], "notes_on_the_results": {"notes": ["the sheet is polar, so its ionisation energy and affinity are those of the side that faces the contact; on the free sheet's far side the vacuum level differs from that side's by +0.74 eV, in r²SCAN"]}, "run_times": ["starting structure from the learned potential PET-MAD (171 atoms): 66 s on 16 vCPUs (AMD EPYC).", "r²SCAN+rVV10 relaxation in our DFT code (171 atoms): 3,691 s on 60 vCPUs (Intel Xeon).", "r²SCAN+rVV10 single point in our DFT code (171 atoms): 460 s on 60 vCPUs (AMD EPYC).", "r²SCAN+rVV10 single points on the whole and its two parts in our DFT code (171 atoms): 642 s on 60 vCPUs (Intel Xeon)."]}